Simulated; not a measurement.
{"formula": "La4Al2O9", "space_group": "P2_1/c", "property": "point defect", "of": {"defect": "interstitial La"}, "method": {"name": "r²SCAN supercell at one k-point, searched from several starting structures in PBEsol, relaxed in VASP, given its energies by single points in our DFT code, corrected for its size, and set against HSE06's band edges", "program": "VASP 6.6.1 for the supercells' structures, with our DFT code for their energies, our DFT code for the band edges and the permittivity, and pydefect 0.10.1 for the correction", "known_error": "This sort of defect wasn't checked systematically, but donors' levels deeper than 0.1 eV were 0.4 eV from measured ones on average, and anion vacancies' 0.6 eV; formation energies were 0.5 eV off for Schottky and Frenkel pairs, nearly all in halides, and a like calculation of neutral oxygen vacancies was 0.8 eV off. All those tests but the oxygen vacancies' had VASP's energies for the supercells, and not our DFT code's. The cells weren't relaxed again in our DFT code, which would usually change the energies only slightly. A capture's relaxation and emission peak are more sensitive to that."}, "notes": ["Charges from +3 to −1 were calculated, in a supercell of 120 atoms whose images lie 11.5 Å apart. There, at one mean-value k-point, away from Γ, VASP relaxed 13 defect structures with PBEsol, and then, with r²SCAN, the best at each charge that the defect held. A relaxation stops, often at its first step in the second functional, once it is predicted to gain under 4 meV more in the first or 8 meV in the second, and that gain is counted. One that runs out of steps may have up to 50 meV left. The size correction (after Kumagai and Oba) uses a static permittivity of 13.2 to 17.8 by axis.", "The remaining notes are on the crystal's structure and ground state.", "The gap in r²SCAN is typically 20 to 30% too narrow, by our tests."], "caution": "Some of these results are doubtful; see the notes after them.", "values": {"host_band_gap_eV": 5.71, "stable_charges": [3, 2, 1, 0, -1], "transition_levels": [{"charges": "+3/+2", "above_valence_band_eV": 4.15, "below_conduction_band_eV": 1.57}, {"charges": "+2/+1", "above_valence_band_eV": 4.63, "below_conduction_band_eV": 1.08}, {"charges": "+1/0", "above_valence_band_eV": 5.07, "below_conduction_band_eV": 0.64}, {"charges": "0/-1", "above_valence_band_eV": 5.36, "below_conduction_band_eV": 0.36}], "formation_energy_with_fermi_level_at_valence_band_top_eV": {"+3": -9.3, "+2": -5.16, "+1": -0.52, "0": 4.55, "-1": 9.91}, "formation_energy_with_fermi_level_in_mid_gap_eV": -0.73, "growth_for_these_energies": {"favours_the_defect": "most", "chemical_potentials_from_elements_at_0_K_eV": {"La": -0.76}, "in_equilibrium_with": ["the phases into which the crystal would decompose, in its place", "solid La₂O₃ from the Materials Project", "solid LaAlO₃ from the Materials Project", "solid LaAl₂ from the Materials Project"]}, "opposite_growth": {"chemical_potentials_from_elements_at_0_K_eV": {"La": -7.56}, "in_equilibrium_with": ["the phases into which the crystal would decompose, in its place", "O₂ gas at 1000 K and 1 bar", "solid La₂O₃ from the Materials Project"], "adds_to_formation_energy_eV": 6.8}, "unpaired_electrons": {"+3": 0, "+2": 1, "+1": 2, "0": 1, "-1": 2}, "capture_of_a_carrier": {"charge_before": 2, "captures": "hole", "zero_phonon_line_eV": 4.15, "relaxation_energy_eV": 0.79, "mean_phonon_energy_meV": 61, "huang_rhys_factor": null, "classical_barrier_to_nonradiative_capture_eV": null, "emission_peak_if_radiative_eV": 3.36, "emission_width_at_300_K_eV": 0.57}}, "structure": {"cell": {"a": 7.946, "b": 11.087, "c": 11.449, "beta": 109.82}, "sites": [["La", "4e", 0.0246, 0.0943, 0.2922], ["La", "4e", 0.1667, 0.6256, 0.5737], ["La", "4e", 0.3369, 0.1262, 0.9173], ["La", "4e", 0.4721, 0.5811, 0.188], ["Al", "4e", 0.1503, 0.1937, 0.6229], ["Al", "4e", 0.2721, 0.6957, 0.8689], ["O", "4e", 0.0633, 0.7392, 0.8778], ["O", "4e", 0.0703, 0.0079, 0.8981], ["O", "4e", 0.1374, 0.2284, 0.4708], ["O", "4e", 0.2029, 0.0445, 0.6748], ["O", "4e", 0.2694, 0.7172, 0.2388], ["O", "4e", 0.281, 0.2156, 0.2471], ["O", "4e", 0.279, 0.5443, 0.8268], ["O", "4e", 0.4146, 0.7336, 0.0172], ["O", "4e", 0.4252, 0, 0.1064]], "relaxed_in": "r²SCAN", "starting_structure": "a calculated one from the Materials Project"}, "ground_state": {"method": "r²SCAN", "program": "our DFT code", "energy_above_hull_meV_per_atom": 12, "magnetic_order": "none"}, "notes_on_the_results": {"notes": ["Aligned by the mean electrostatic potential, HSE06's valence-band top lies 0.71 eV below r²SCAN's, and its conduction-band bottom 0.25 eV above r²SCAN's, whose gap is 4.76 eV with the supercell's settings. Unless it is said below, a deep level stays put while those edges move, so its depth changes by that edge's shift.", "The formation energies and levels are from single points in our DFT code with r²SCAN, at the same k-point, on the structures that VASP relaxed: the perfect cell's and the defect's at charges of +3, +2, +1, 0 and −1. The elements' energies are our DFT code's too, as the chemical potentials are. The structures, the spins, the orbitals that decide which states count and the relaxation that follows a capture are VASP's. So are r²SCAN's own gap and band edges above, and the energy by which the perfect crystal traps a carrier, which therefore compares only roughly with the energies here.", "At a charge of +3, it has 6 O at 2.32 to 2.69 Å, and one La atom has moved 0.9 Å away from it. At a charge of +2, with one unpaired electron and 83% of the atoms' spin on two La, it has 6 O at 2.40 to 2.74 Å, and one La atom has moved 0.8 Å away from it. At a charge of +1, with two unpaired electrons and 84% of the atoms' spin on three La, it has 6 O at 2.42 to 2.76 Å, and one La atom has moved 0.8 Å away from it. At a charge of 0, with one unpaired electron and 68% of the atoms' spin on two La, it has 6 O at 2.44 to 2.78 Å, and one La atom has moved 0.8 Å away from it. At a charge of −1, with two unpaired electrons and 56% of the atoms' spin on two La, it has 6 O at 2.51 to 2.81 Å and 1 La at 3.03 Å, and one La atom has moved 0.8 Å away from it.", "These energies put the crystal 12 meV per atom above its competing phases of other formulas, which is within the functional's error, so it is taken as level with them, which narrows the chemical potentials' range or fixes them. From its element at 0 K, whatever else that would form, it costs 0.76 eV less.", "At a charge of +2 the defect can capture a hole from the valence-band top, which frees 4.15 eV. The atoms then move, by 2.1 amu^½ Å in mass-weighted distance, and give 0.79 eV to phonons, so the emission peaks at 3.36 eV. Of that relaxation, 0.34 eV is the correction for the cell's size, mostly for the ions' polarisation beyond it. The motion and its forces are only those within the cell. By the forces that set off that motion, the phonons' mean energy is 61 meV. That makes the band 0.52 eV wide at half its height in the cold, and 0.57 eV at 300 K. The classical barrier to capture and the Huang–Rhys factor are too sensitive to the small forces that were left on the initial structure to be given. Any error in HSE06's gap passes into these energies. Stiff modes rule the phonons' mean energy, so a Huang–Rhys factor made from it would be a lower bound. The hole is taken from its band's edge, though by this method it first traps itself in this crystal, by 0.65 eV, which would lower the zero-phonon line by as much. In our tests in GaN, this method's emission peaks were 0.15 to 0.9 eV too low.", "Where La has a partly filled d or f shell, its levels are less sure, since r²SCAN misplaces such a shell. Much of the conduction-band bottom lies on La, whose 4f levels r²SCAN misplaces, so the defect's levels are less sure than usual.", "O₂ is taken as no richer than at 1000 K and 1 bar, and all else is at 0 K. With the Fermi level less than 3.10 eV above the valence-band top its energy is below zero, so it would form until it had pushed the Fermi level back.", "Each charge's spin was chosen at a k-point that splits degenerate levels, and in PBEsol unless another came close there, so a higher one may be the true one. Only its likeliest places were calculated, so a lower one may have been missed. Only the nearest neighbours are listed, so longer bonds may be left out. HSE06 often makes so wide a gap too narrow, by a few tenths of an eV or, in the widest, by over 2 eV, so levels may lie further from one edge or both than is given, and one just inside the true gap may be missed. The edges' error also passes into the formation energies of charged states, and of those with a shallow or localised carrier."]}, "run_times": {"this_property": ["Our DFT code, r²SCAN single point (60 atoms, 12 k-points): 15 s on 16 vCPUs (AMD EPYC).", "Our DFT code, HSE06 single point with band energies (60 atoms, 6 k-points, bands at 1 k-point): 7.9 min on 32 vCPUs (AMD EPYC).", "Our DFT code, r²SCAN single point with band energies (60 atoms, 24 k-points, bands at 4 k-points): 22 s on 16 vCPUs (AMD EPYC).", "Our DFT code, r²SCAN DFPT Γ-point phonons, permittivity and Born charges with their ground state (60 atoms, 12 k-points, further k-points of its own for the field's response): 6.8 min on 16 vCPUs (AMD EPYC).", "pydefect, finite-size charge corrections, 19 runs: 2 to 4 s each on 4 vCPUs, summing to 46 s.", "Our DFT code, r²SCAN single point, 6 runs (1 k-point): from 90 s (121 atoms, charged cell) to 4.6 min (121 atoms, spin-polarised, charged cell) on 4 vCPUs (Intel Xeon), summing to 17 min.", "Its runs, timed or not, include those on the perfect crystal, and any on an element, but not those behind its hull of competing phases."]}}